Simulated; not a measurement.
{"material": "Ga(010) on NbC(110) (rock salt structure)", "family": "metal films on conducting carbides and nitrides", "design": {"metal": "Ga(010)", "substrate": "NbC(110)"}, "interface": "Ga(010) on NbC(110) (rock salt structure)", "metal_structure": "α-gallium", "model": "A clean film on a clean face, at 0 K. It is strained to a common cell with at least six of its atoms to a layer, and never to a smaller one or a multiple of that, even where the two lattices match, so it usually meets the face at many different sites. The work of adhesion is the work to part them, or twice the metal's surface energy if that is less. The contact angle follows from it by the Young–Dupré equation.", "method": "r²SCAN+rVV10 with PAW at 450 eV, in the DFT code. The learned potential PET-MAD searched for the face's reconstruction and the film's placing, and DFT relaxed the lowest that it found, with the ceramic's lower half held and the film's outer layers rigid. There is no dipole correction. Each material's crystal and surface energy, and an insulator's band edges, were calculated once beforehand, and aren't among this design's timed runs.", "check_against_measurements": {"summary": "The work of adhesion was compared with published wetting, mostly read at second hand (Samsonov 1980, Xiao 1996, Nicholas 1998, Frage 2002, and others). Nearly all is of liquid drops, whose works were divided by 0.78, the median ratio of the liquids' measured tensions to the calculated surface energies. Only six pairs on these crystals were scored, too few for a verdict. Changes between Ag, Cu, Co and Ni on TiN were 0.89 J/m² off, against 1.68 for predicting none. The one change of substrate was 2.7 J/m² off, against a single doubtful angle for Co on ZrN, so the least change is supported only for a change of metal. On TiN and TiC, Ag, Cu, Co and Sn came out 0.5 to 1.2 J/m² too high. Pairs that reacted in the laboratory or were disputed were left out, though some are allowed here, such as Co on TiC. The angle was not scored, and the height is unchecked. Those six are all on the rock salt structure. Two that were found later, Cu on Mo₂C and Ag on Ti₂SnC, were missed by 0.1 and 0.2 J/m². The second was calculated to wet fully, so its value is just twice silver's surface energy. The other structures are unchecked, as are films of Sb, Bi and compounds.", "properties": {"work of adhesion": {"bar": "missed, with an error in a change of 1.30 J/m² where at most 0.45 was allowed, on 4 independent changes where 8 were needed", "least_change_taken_as_resolved": "1.5 J/m²"}}}, "known_limit": "The work to part is the strained film's, while the metal's surface energy is the unstrained one. The contact angle, the cap on the work of adhesion and any interface energy therefore mix the two, and may be biased where the strain changes the film's area by over 5%, as it does in this cell. The size of that bias wasn't calculated.", "caution": "Some of these results are doubtful; see the notes after them.", "work_of_adhesion_J_per_m2": 2.64, "work_to_part_J_per_m2": 2.95, "work_to_part_before_sides_relax_J_per_m2": 3.34, "work_to_part_by_PET_MAD_J_per_m2": 2.55, "given_back_as_sides_relax_J_per_m2": {"film": 0.26, "ceramic": 0.12}, "contact_angle_degrees": 0, "metal_surface_energy_J_per_m2": 1.32, "ceramic_surface_energy_mean_of_both_faces_J_per_m2": 3.48, "first_layer_above_highest_ceramic_atom_angstrom": 1.93, "first_layer_to_nearest_ceramic_atom": {"Ga–Nb": {"least_angstrom": 2.72, "mean_angstrom": 2.86, "film_atoms": 6, "film_atoms_near_the_least": 6, "near_means_within_angstrom": 0.35}, "Ga–C": {"least_angstrom": 2.0, "mean_angstrom": 2.67, "film_atoms": 6, "film_atoms_near_the_least": 3, "near_means_within_angstrom": 0.35}}, "in_the_top_angstrom_of_a_cell_of_the_bare_face": "1 C and 1 Nb", "area_angstrom2": 56.6, "film_principal_strains": [-0.0034, -0.0541], "angle_as_laid_between_film_shortest_in_plane_bond_and_face_shortest_repeat_degrees": 35.0, "k_mesh": [6, 2, 1], "crystals": ["Ga is indexed in Cmce, with a = 4.461 Å, b = 7.564 Å, c = 4.491 Å, as DFT relaxed it."], "structure_relaxed_by_PET_MAD": {"cell_angstrom": [[0.0, 4.475, 0.0], [-12.658, 0.0, 0.0], [0.0, 0.0, 30.324]], "elements": ["Nb", "Nb", "Nb", "Nb", "C", "C", "C", "C", "Nb", "Nb", "Nb", "Nb", "C", "C", "C", "C", "Nb", "Nb", "Nb", "Nb", "C", "C", "C", "C", "Nb", "Nb", "Nb", "Nb", "C", "C", "C", "C", "Nb", "Nb", "Nb", "Nb", "C", "C", "C", "C", "Nb", "Nb", "Nb", "Nb", "C", "C", "C", "C", "Ga", "Ga", "Ga", "Ga", "Ga", "Ga", "Ga", "Ga", "Ga", "Ga", "Ga", "Ga", "Ga", "Ga", "Ga", "Ga", "Ga", "Ga", "Ga", "Ga", "Ga", "Ga", "Ga", "Ga", "Ga", "Ga", "Ga", "Ga", "Ga", "Ga", "Ga", "Ga", "Ga", "Ga", "Ga", "Ga"], "positions_angstrom": [[-7.911, 2.238, 5.678], [-4.747, 2.238, 5.678], [-1.582, 2.238, 5.678], [-11.076, 2.238, 5.678], [-7.911, 0.0, 5.5], [-4.747, 0.0, 5.5], [-1.582, 0.0, 5.5], [-11.076, 0.0, 5.5], [-9.494, 0.0, 6.98], [-6.329, 0.0, 6.98], [-3.165, 0.0, 6.98], [-0.0, 0.0, 6.98], [-9.493, 2.238, 7.043], [-6.329, 2.238, 7.043], [-3.164, 2.238, 7.043], [-12.658, 2.238, 7.043], [-7.911, 2.238, 8.652], [-4.747, 2.238, 8.652], [-1.582, 2.238, 8.652], [-11.076, 2.238, 8.652], [-7.911, 0.0, 8.652], [-4.747, 0.0, 8.652], [-1.582, 0.0, 8.652], [-11.076, 0.0, 8.652], [-9.487, 0.004, 10.217], [-6.31, 0.006, 10.258], [-3.17, 0.008, 10.289], [-0.025, 0.003, 10.236], [-9.491, 2.239, 10.189], [-6.298, 2.24, 10.239], [-3.172, 2.241, 10.274], [-0.032, 2.236, 10.221], [-7.921, 2.237, 11.782], [-4.757, 2.244, 11.955], [-1.572, 2.238, 11.931], [-11.072, 2.235, 11.77], [-7.93, 0.001, 11.81], [-4.744, 0.004, 11.922], [-1.58, -0.0, 11.896], [-11.066, -0.006, 11.777], [-9.505, -0.009, 13.246], [-6.365, 0.002, 13.289], [-3.157, 0.003, 13.39], [-12.61, -0.019, 13.253], [-9.53, 2.24, 13.385], [-6.374, 2.24, 13.458], [-3.149, 2.26, 13.512], [0.038, 2.257, 13.414], [-4.976, 4.697, 15.655], [-8.854, 4.59, 15.91], [-13.631, 4.786, 15.723], [-7.951, 6.792, 14.8], [-11.135, 6.49, 14.854], [-15.691, 6.545, 15.528], [-5.166, 2.344, 17.156], [-9.725, 2.285, 17.125], [-13.518, 2.48, 17.15], [-6.878, 4.232, 17.298], [-11.428, 4.294, 17.083], [-15.654, 4.07, 17.287], [-7.16, 4.958, 19.617], [-11.379, 4.958, 19.617], [-15.598, 4.958, 19.617], [-5.05, 6.435, 19.617], [-9.27, 6.435, 19.617], [-13.489, 6.435, 19.617], [-7.16, 2.721, 21.042], [-11.379, 2.721, 21.042], [-15.598, 2.721, 21.042], [-5.05, 4.197, 21.042], [-9.27, 4.197, 21.042], [-13.489, 4.197, 21.042], [-5.05, 4.958, 23.399], [-9.27, 4.958, 23.399], [-13.489, 4.958, 23.399], [-7.16, 6.435, 23.399], [-11.379, 6.435, 23.399], [-15.598, 6.435, 23.399], [-5.05, 2.721, 24.824], [-9.27, 2.721, 24.824], [-13.489, 2.721, 24.824], [-7.16, 4.197, 24.824], [-11.379, 4.197, 24.824], [-15.598, 4.197, 24.824]]}, "structure_relaxed_by_DFT": {"cell_angstrom": [[0.0, 4.475, 0.0], [-12.658, 0.0, 0.0], [0.0, 0.0, 30.324]], "elements": ["Nb", "Nb", "Nb", "Nb", "C", "C", "C", "C", "Nb", "Nb", "Nb", "Nb", "C", "C", "C", "C", "Nb", "Nb", "Nb", "Nb", "C", "C", "C", "C", "Nb", "Nb", "Nb", "Nb", "C", "C", "C", "C", "Nb", "Nb", "Nb", "Nb", "C", "C", "C", "C", "Nb", "Nb", "Nb", "Nb", "C", "C", "C", "C", "Ga", "Ga", "Ga", "Ga", "Ga", "Ga", "Ga", "Ga", "Ga", "Ga", "Ga", "Ga", "Ga", "Ga", "Ga", "Ga", "Ga", "Ga", "Ga", "Ga", "Ga", "Ga", "Ga", "Ga", "Ga", "Ga", "Ga", "Ga", "Ga", "Ga", "Ga", "Ga", "Ga", "Ga", "Ga", "Ga"], "positions_angstrom": [[-7.911, 2.238, 5.678], [-4.747, 2.238, 5.678], [-1.582, 2.238, 5.678], [-11.076, 2.238, 5.678], [-7.911, 0.0, 5.5], [-4.747, 0.0, 5.5], [-1.582, 0.0, 5.5], [-11.076, 0.0, 5.5], [-9.494, 0.0, 6.98], [-6.329, 0.0, 6.98], [-3.165, 0.0, 6.98], [-0.0, 0.0, 6.98], [-9.493, 2.238, 7.043], [-6.329, 2.238, 7.043], [-3.164, 2.238, 7.043], [-12.658, 2.238, 7.043], [-7.911, 2.238, 8.652], [-4.747, 2.238, 8.652], [-1.582, 2.238, 8.652], [-11.076, 2.238, 8.652], [-7.911, 0.0, 8.652], [-4.747, 0.0, 8.652], [-1.582, 0.0, 8.652], [-11.076, 0.0, 8.652], [-9.494, -0.002, 10.222], [-6.318, -0.003, 10.272], [-3.169, -0.005, 10.299], [-0.013, -0.004, 10.244], [-9.493, 2.235, 10.186], [-6.323, 2.234, 10.218], [-3.167, 2.231, 10.246], [-0.008, 2.23, 10.207], [-7.918, 2.229, 11.762], [-4.766, 2.239, 11.913], [-1.565, 2.227, 11.891], [-11.067, 2.229, 11.76], [-7.938, -0.006, 11.81], [-4.749, -0.001, 11.888], [-1.566, -0.01, 11.864], [-11.075, -0.011, 11.786], [-9.5, -0.013, 13.227], [-6.356, -0.002, 13.271], [-3.154, -0.005, 13.34], [-12.633, -0.038, 13.249], [-9.54, 2.229, 13.404], [-6.36, 2.235, 13.416], [-3.151, 2.25, 13.417], [0.027, 2.231, 13.388], [-4.865, 4.642, 15.59], [-8.678, 4.576, 15.868], [-13.813, 4.734, 15.677], [-7.896, 6.766, 14.717], [-11.187, 6.491, 14.821], [-15.684, 6.612, 15.406], [-5.109, 2.246, 17.09], [-9.509, 2.307, 17.06], [-13.45, 2.42, 17.066], [-6.709, 4.205, 17.291], [-11.383, 4.279, 16.802], [-15.639, 3.886, 17.376], [-7.119, 4.999, 19.565], [-11.338, 4.999, 19.565], [-15.557, 4.999, 19.565], [-5.009, 6.476, 19.565], [-9.228, 6.476, 19.565], [-13.448, 6.476, 19.565], [-7.119, 2.761, 20.99], [-11.338, 2.761, 20.99], [-15.557, 2.761, 20.99], [-5.009, 4.238, 20.99], [-9.228, 4.238, 20.99], [-13.448, 4.238, 20.99], [-5.009, 4.999, 23.347], [-9.228, 4.999, 23.347], [-13.448, 4.999, 23.347], [-7.119, 6.476, 23.347], [-11.338, 6.476, 23.347], [-15.557, 6.476, 23.347], [-5.009, 2.761, 24.772], [-9.228, 2.761, 24.772], [-13.448, 2.761, 24.772], [-7.119, 4.238, 24.772], [-11.338, 4.238, 24.772], [-15.557, 4.238, 24.772]]}, "work_of_adhesion_is_capped": "The calculated work to part is larger than the metal's own work of cohesion, so the work of adhesion is the latter. The work to part is the interface's, and a margin of under about 0.1 J/m² doesn't settle which would break first.", "notes_on_the_results": {"warnings": ["Ga(010) is a costly face of α-Ga (1.32 J/m², against 0.75 for (100) by the same method), so it overstates how strongly gallium can hold."]}, "run_times": ["search of a film's placings with PET-MAD (84 atoms): 49 s on 16 vCPUs (Intel Xeon).", "r²SCAN+rVV10 relaxation of a slab, 5 runs (36 to 84 atoms): 86 to 388 s each on 16 vCPUs (AMD EPYC, Intel Xeon)."]}